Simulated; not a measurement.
{"material": "amorphous Al₃₉B₃₈Si₂₃ oxynitride with 47% N", "nominal_atomic_percent": {"Al": 16.9, "B": 16.47, "N": 26.63, "O": 30.03, "Si": 9.97}, "how_its_cells_were_made": "The learned potential PET-MAD-S 1.6 cooled 6 melts of about 98 atoms (starting temperature 3800 to 4200 K) at 100 to 120 K/ps, with its pressure corrected to DFT's, to 45% of their starting temperature, and then to 300 K in a few ps. VASP, in r²SCAN+rVV10 without spin, then relaxed each glass's atoms and volume at 0 K. Springs kept the hot anions from pairing. So fast a quench leaves more disorder than a real glass has, and the composition may really crystallise or unmix.", "caution": "Some of these results are doubtful; see the notes after them.", "cell": "Number 2 of 6. One cell's values scatter about the glass's.", "atoms_in_the_cell": {"Al": 17, "B": 17, "N": 26, "O": 30, "Si": 9}, "structure": {"method": "A learned potential's quench, last relaxed in r²SCAN+rVV10 by our DFT code.", "cubic_cell_side_angstrom": 10.564, "positions_angstrom": {"Al": [[5.93, 8.27, 0.61], [3.91, 0.46, 9.4], [3.7, 3.76, 8.42], [4.6, 4.2, 5.6], [4.2, 0.08, 2.1], [8.32, 6.36, 0.27], [7.02, 6.06, 5.12], [7.38, 0.77, 9.01], [0.56, 4.57, 4.17], [2.6, 1.58, 6.73], [0.07, 7.29, 4.11], [10.27, 9.95, 4.45], [8.15, 1.35, 5.9], [6.73, 4.8, 7.91], [1.93, 9.56, 7.22], [3.91, 4.13, 2.76], [10.49, 4.91, 1.35]], "B": [[5.91, 7.43, 8.31], [9.49, 9.9, 7.3], [8.48, 3.03, 7.43], [3.57, 8.08, 10.2], [4.02, 6.35, 1.31], [1.75, 6.56, 0.24], [0.26, 2.7, 6.26], [3.53, 2.36, 0.4], [6.01, 2.24, 8.14], [10.36, 6.2, 9.29], [7.7, 2.05, 1.07], [0.18, 6.08, 6.72], [7.59, 9.01, 8.78], [1.88, 5.78, 2.6], [8.28, 8.92, 1.47], [5.95, 5.89, 3.04], [6.47, 10.09, 2.92]], "N": [[7.69, 10.1, 2.12], [2.26, 7.52, 9.84], [9.41, 2.54, 6.5], [4.49, 7.25, 0.33], [8.69, 4.86, 1.13], [2.55, 6.24, 1.44], [7.34, 2.01, 7.59], [7.15, 5.27, 3.49], [7.61, 7.76, 1.11], [10.18, 0.78, 3.28], [4.89, 5.6, 2.17], [0.55, 6.22, 8.02], [8.48, 9.94, 8.42], [1.08, 8.78, 4.48], [4.83, 3.26, 4.05], [8.91, 10.13, 5.91], [9.13, 1.8, 1.26], [6.98, 2.86, 2.09], [2.6, 7.85, 7.14], [6.59, 9.47, 4.35], [5.33, 9.15, 2.25], [3.87, 8.49, 4.81], [0.55, 5.86, 10.49], [0.45, 5.98, 2.85], [6.44, 8.51, 9.2], [10.54, 5.93, 5.43]], "O": [[2.43, 4.87, 3.51], [5.48, 1.04, 8.61], [2.82, 0.34, 8.05], [0.66, 3.37, 2.05], [6.26, 6.2, 8.75], [7.11, 1.48, 10.55], [1.12, 2.29, 7.23], [3.73, 3.01, 6.76], [3.13, 5.36, 8.42], [0.81, 3.1, 5.06], [9.18, 8.45, 4.0], [3.86, 1.0, 0.61], [0.21, 9.69, 7.5], [3.47, 3.26, 1.34], [9.25, 3.57, 3.47], [7.13, 1.86, 4.67], [9.63, 9.35, 1.19], [3.34, 2.51, 9.59], [5.77, 6.94, 4.05], [6.27, 4.85, 6.2], [5.56, 3.52, 8.46], [3.87, 5.81, 5.74], [9.07, 6.59, 9.3], [5.24, 7.67, 7.14], [7.75, 7.45, 5.9], [2.86, 10.42, 3.12], [5.6, 0.82, 2.93], [2.37, 0.09, 5.71], [3.99, 9.36, 9.95], [8.35, 4.23, 8.03]], "Si": [[10.08, 2.37, 2.61], [2.55, 9.55, 4.43], [9.23, 0.22, 1.93], [6.12, 2.31, 3.5], [2.21, 6.71, 8.34], [5.27, 8.49, 3.87], [7.98, 4.2, 2.5], [3.9, 7.37, 6.17], [7.97, 8.83, 5.08]]}}, "density": {"method": "The volume that VASP's r²SCAN+rVV10 gave after the learned potential's quench.", "known_error": "It was 4% from the measured density (root mean square) in 45 oxide glasses and dense films.", "g_per_cm3": 2.45}, "thermal_conductivity": {"method": "Calculated by the harmonic theory of Allen and Feldman, in r²SCAN+rVV10 without spin, by our plane-wave PAW DFT code. That relaxed the cell's atoms again at its volume, to 0.003 eV/Å, and found its force constants by perturbation theory, at 500 eV and Γ. They were interpolated to 4×4×4 wavevectors, with the long-ranged forces of the Born charges. A mode's diffusivity sums its couplings to the others by the heat flux, and we gave that sum's delta function a Gaussian's standard deviation of 1.9 meV, which is four spacings of the lower half of the modes. The modes have Bose–Einstein statistics, and the structure is frozen at every temperature. Anharmonicity, the long free paths of sound waves, any electrons' heat and a film's interfaces are left out.", "known_error": "It usually reads low, and it failed its check on films. For about 55 bulk oxide glasses at room temperature, it gave a median 0.8 of the measured value, and 0.65 to 1.1 for eight in ten. About a quarter of those were measured as diffusivities, which we multiplied by our own heat capacities. For 19 oxide and nitride films the median was 0.8 too, but that range was 0.5 to 1.6, and it predicted the changes between one laboratory's films no better than assuming none. In–Zn and In–Ga–Zn oxides read 0.45 to 0.75, and no oxide of Hf or Zr could be checked. Other temperatures are nearly unchecked, and the cold values can be much lower still, as Si₃N₄'s was at 100 K.", "at_300_k_w_per_m_k": 0.996, "along_x_y_and_z_at_300_k_w_per_m_k": [0.913, 1.07, 1.0], "by_temperature_w_per_m_k": {"100 K": 0.431, "150 K": 0.64, "200 K": 0.795, "250 K": 0.91, "300 K": 0.996, "400 K": 1.11, "500 K": 1.18, "600 K": 1.23}}, "dielectric_response": {"method": "Perturbation theory in r²SCAN+rVV10 by our DFT code, on a shifted 2×2×2 mesh, with the ions' part from the harmonic modes at Γ. One soft mode can dominate that part in a cell.", "known_error": "These weren't themselves checked against measurements. In 356 oxide cells both constants were a median 2% above those of a method in VASP, whose static constant erred by about 25% against measured oxides. That one was 1.6 to 1.8 times too high for five of nine films with much La or Zr, and only 0.4 to 0.6 of the four highest measured constants, those of Nb₂O₅, SrTa₂O₆, LaLuO₃ and a bismuth borate.", "electronic_dielectric_constant": 2.95, "static_dielectric_constant": 6.63, "mean_born_charges_e": {"Al": 2.75, "B": 2.01, "N": -2.08, "O": -1.8, "Si": 3.02}}, "notes_on_the_results": {"caution": ["In this cell, as last relaxed in r²SCAN+rVV10 by our DFT code, boron has only two neighbours within 2 Å at 2 of 17 sites. The learned potential's fast quench often leaves such atoms, which a real glass needn't have. In r²SCAN+rVV10, cells with them typically have a harmonic mode at 1,800 to 2,100 cm⁻¹, which cells without them lack."]}, "run_times": ["r²SCAN+rVV10 relaxation, perturbation theory with a field and Allen–Feldman sums in our DFT code (99 atoms): 367 s on 16 vCPUs (AMD EPYC)."]}